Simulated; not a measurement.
{"formula": "InVO(PO4)", "space_group": "P-1", "property": "band gap and magnetic moments under pressure", "method": {"name": "r²SCAN+U (U = 1 eV on V), from cells of slightly less and more volume with the shape and atoms relaxed, at 0 K", "program": "dft", "known_error": "In our tests of r²SCAN on nine mostly stiff crystals without moments, the gap's dE/d ln V was on average 1.0 eV from the measured one and its dE/dP 7 meV per GPa, though a soft crystal's error per GPa can be many times that, and those tests say nothing of a magnet's slopes."}, "notes": ["The remaining notes are on the crystal's structure and ground state.", "In our tests on oxides, the gap in r²SCAN with a U missed measured ones by 0.5 eV on average, and was about as often too wide as too narrow.", "r²SCAN+U can choose the wrong magnetic order, or give one to a crystal that really has none."], "caution": "Some of these results are doubtful; see the notes after them.", "values": {"gap_slope_with_pressure_meV_per_GPa": 3.1, "gap_slope_with_log_volume_eV": -0.35, "least_direct_gap_slope_with_log_volume_eV": 0.23, "log_moment_slope_with_log_volume": 0.07, "hydrostatic_bulk_modulus_GPa": 110}, "structure": {"cell": {"a": 5.11, "b": 6.28, "c": 6.674, "alpha": 109.38, "beta": 108.75, "gamma": 95.45}, "sites": [["In", "2i", 0.0748, 0.2922, 0.0134], ["V", "2i", 0.3414, 0.8673, 0.7445], ["P", "2i", 0.3312, 0.3117, 0.5988], ["O", "2i", 0.0801, 0.2909, 0.3849], ["O", "2i", 0.2318, 0.1649, 0.7173], ["O", "2i", 0.2697, 0.9903, 0.0394], ["O", "2i", 0.4222, 0.7696, 0.4629], ["O", "2i", 0.4384, 0.5653, 0.7745]], "relaxed_in": "r²SCAN+U (U = 1 eV on V)", "starting_structure": "a guess, made by putting other elements into another crystal's structure, and relaxing or resizing it with learned potentials"}, "ground_state": {"method": "r²SCAN+U", "program": "dft", "energy_above_hull_meV_per_atom": 0, "band_gap_eV": 1.58, "magnetic_order": "antiferromagnetic"}, "notes_on_the_results": {"notes": ["With 2% less and more volume (steps of 0.02 in ln V), and the shape and atoms relaxed, in the same magnetic order, the pressure changes by +2.32 and −2.08 GPa, which is a bulk modulus of 110 GPa. Each 1% of volume changes a by 0.32%, b by 0.24% and c by 0.47%, and the angles too.", "The r²SCAN+U gap changes by +4 meV when squeezed and by −9 meV when stretched, so dE/d ln V is −0.35 eV and dE/dP is 3.1 meV per GPa. The two sides differ, so that slope is rough.", "The least direct gap changes by −6 meV when squeezed and by +3 meV when stretched, so its dE/d ln V is 0.23 eV and its dE/dP is −2.1 meV per GPa. The two sides differ, so that slope is rough.", "The integral of the spin density's size, which is 0.27 μB per atom, changes by −0.14% when squeezed and by +0.15% when stretched, so d ln m/d ln V is 0.07.", "A slope of under 1 eV in the volume is within the method's error, so even its sign is unsure."]}, "run_times": {"this_property": ["r²SCAN+U relaxation in a fixed cell, 9 runs (32 atoms, 128 k-points, spin-polarised): from 2.1 min (4 steps) to 3.5 min (6 steps) on 16 vCPUs (AMD EPYC), summing to 27 min.", "r²SCAN+U single point with band energies, 3 runs (32 atoms, 128 k-points, spin-polarised): from 40 s (bands at 43 k-points) to 2.2 min (bands at 58 k-points) on 16 vCPUs, summing to 3.9 min.", "Together these used 8.1 vCPU-hours."]}}